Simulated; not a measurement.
{"formula": "BaMg11", "space_group": "I4_1/amd", "property": "optical response and colour of a metal", "method": {"name": "r²SCAN", "program": "dft", "known_error": "In our tests on 21 metals, its reflectance near 633 nm missed the measured one by 4 percentage points in the median, but by 19 to 28 in copper, TiN and AuAl₂, and in an earlier test by 38 in VN."}, "notes": ["The spectrum is that of independent particles, without local fields or spin–orbit coupling. The free electrons' damping isn't calculated, but taken as 0.1 eV. The transitions between bands are smeared by 0.1 eV, and their lifetimes, which would smooth peaks and dips, are left out.", "A reflectance is a flat surface's at normal incidence, and the colour is that of its mirror reflection in daylight. They and ε are means over polarisations. The film is free-standing and has that mean ε, and the sunlight is AM1.5G. The sphere is far smaller than the wavelength, and a value for a range is a mean over photon energy.", "The lowest plasmon is taken as the first energy at which ε₁ rises through zero with an ε₂ under 2, or under 5 if that zero is sharp. The strongest peak of energy loss can lie far higher. Over 8 eV ε₁ often grazes zero, so the plasmon can be many eV wide, and another zero could have counted. Its energy hasn't been tested against measurement."], "values": {"unscreened_plasma_energy_of_free_electrons_eV": 3.11, "least_unscreened_plasma_energy_over_polarisations_eV": 2.83, "polarisation_of_plasmon_and_onset": "across c", "lowest_plasmon_eV": 9.97, "interband_onset_eV": null, "reflectance_percent": {"450 nm": 82, "550 nm": 81, "633 nm": 81, "650 nm": 81}, "permittivity_at_633_nm": {"ε1": -24, "ε2": 17}, "interband_ε2": {"0.5 eV": 127, "0.75 eV": 109, "1 eV": 79, "1.25 eV": 57, "1.5 eV": 33, "2 eV": 15, "3 eV": 4.2, "5 eV": 1.0}, "plasmonic_quality_−ε1/ε2_at_633_nm": 1.5, "colour_CIELAB": {"L*": 92, "a*": 0, "b*": -1, "C*": 1}, "sunlight_absorbed_by_an_opaque_piece_percent": 20, "daylight_through_a_10_nm_film_percent": 23, "width_of_hyperbolic_range_eV": 0.0, "absorption_of_a_small_sphere_in_water_um2_per_um3": {"400 to 700 nm": 9.9, "700 to 1350 nm": 2.2}, "mean_interband_ε2_from_800_to_2500_nm": 80}, "structure": {"origin_choice": 2, "cell": {"a": 12.467, "c": 8.034}, "sites": [["Ba", "4a", 0, 0.75, 0.125], ["Mg", "4b", 0, 0.25, 0.375], ["Mg", "8d", 0, 0, 0.5], ["Mg", "32i", 0.1243, 0.0445, 0.1838]], "relaxed_in": "r²SCAN", "starting_structure": "a calculated one from the Alexandria database"}, "ground_state": {"method": "r²SCAN", "program": "dft", "energy_above_hull_meV_per_atom": 0, "magnetic_order": "none"}, "notes_on_the_results": {"notes": ["The free electrons' plasma energy is 3.11 eV (3.2 across c and 2.8 along c). The plasmon is given for light polarised across c, where the crystal conducts best. That polarisation's ε₁ first rises through zero at 0.30 eV, but with an ε₂ of 168 that is too damped to count as a plasmon. The lowest zero that is sharp, or has little loss, is the plasmon at 9.97 eV.", "For light polarised across c, the ε₂ of the transitions between bands is already over 1 at 0.3 eV, the lowest energy that is looked at, so no onset is given. A clear window, in which it stays under 1 just above the plasmon, is looked for only where the plasmon lies under 5 eV.", "The absorption of a small sphere of it in water has no strong, clear peak between 0.5 and 5 eV, but rises to 518 μm² per μm³ by 5 eV. The sphere's plasmon needs ε₁ near −3.5 and a small ε₂.", "From 0.59 eV to 0.77 eV, ε₁ is negative for one polarisation and positive for another. But to count as hyperbolic it has to be larger in size than ε₂ in both, and no such range is 0.05 eV wide. Within that stretch it comes nearest at 0.67 eV, where ε is −17 + 121i across c and 20 + 133i along c."]}, "run_times": {"this_property": ["r²SCAN single point with independent-particle optics (24 atoms, 96 k-points, 48-point k-mesh for the optics, 303 bands, k·p interpolation between the k-points): 49 s on 16 vCPUs (AMD EPYC)."]}}